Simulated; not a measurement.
{"formula": "Li8TaNb7O24", "space_group": "R3", "property": "point defect", "of": {"defect": "Mg on Li's site", "site": ["Li", "9b", 0.1666, 0.8326, 0.3323]}, "method": {"name": "r²SCAN supercell at one k-point, searched from several starting structures in PBEsol, corrected for its size, and set against HSE06's band edges, with the energies of the states that are stable or nearly so from a larger supercell of 160 atoms", "program": "VASP 6.6.1, with our DFT code for the band edges and the permittivity, and pydefect 0.10.1 for the correction", "known_error": "Twenty donors' levels were 0.15 eV from measured ones on average, but the seven deeper than 0.1 eV were 0.4 off and the worst 1.4; formation energies were 0.5 eV off for Schottky and Frenkel pairs, nearly all in halides, and a like calculation of neutral oxygen vacancies was 0.8 eV off; those tests had no larger supercell."}, "notes": ["But for a few atoms, the crystal's cell is nearly 4 copies of a smaller one. The smaller cell's bands and phonon branches are folded into this one's zone, so a gap may be direct, or a state or mode lie at Γ, only by that folding.", "The remaining notes are on the crystal's structure and ground state.", "In a wide-gap oxide of Ti, V, Nb, Ta, Mo or W, the gap in r²SCAN is typically 0 to 15% below the measured edge of absorption, by our tests."], "caution": "Some of these results are doubtful; see the notes after them.", "values": {"host_band_gap_eV": 5.04, "stable_charges": [1, 0], "further_charges_may_be_stable": true, "transition_levels": [{"charges": "+1/0", "above_valence_band_eV": null, "below_conduction_band_eV": null}], "formation_energy_with_fermi_level_at_valence_band_top_eV": {"+1": -3.93, "0": null}, "formation_energy_with_fermi_level_in_mid_gap_eV": -1.41, "growth_for_these_energies": {"favours_the_defect": "most", "chemical_potentials_from_elements_at_0_K_eV": {"Mg": -2.47, "Li": -1.75}, "in_equilibrium_with": ["solid LiTaO₃ from the Materials Project", "solid LiNbO₂ from the Materials Project", "solid Mg₄Nb₂O₉ from the Materials Project", "solid MgNb₂O₆ from the Materials Project"]}, "unpaired_electrons": {"+1": 0, "0": 1}}, "structure": {"cell": {"a": 10.274, "c": 13.874}, "sites": [["Li", "3a", 0, 0, 0], ["Li", "3a", 0, 0, 0.4978], ["Li", "9b", 0.0001, 0.4999, 0.4984], ["Li", "9b", 0.1666, 0.8326, 0.3323], ["Ta", "3a", 0, 0, 0.7836], ["Nb", "3a", 0, 0, 0.2802], ["Nb", "9b", 0.0021, 0.5017, 0.281], ["Nb", "9b", 0.1666, 0.8334, 0.1135], ["O", "9b", 0.0222, 0.1717, 0.2171], ["O", "9b", 0.022, 0.3508, 0.7168], ["O", "9b", 0.0225, 0.6721, 0.2174], ["O", "9b", 0.0237, 0.8515, 0.7173], ["O", "9b", 0.1494, 0.4777, 0.217], ["O", "9b", 0.1497, 0.6719, 0.7173], ["O", "9b", 0.1616, 0.0185, 0.8834], ["O", "9b", 0.1615, 0.1445, 0.3839]], "relaxed_in": "r²SCAN", "starting_structure": "an ordered model of a disordered alloy, made by putting other elements into a structure from the Materials Project or the Crystallography Open Database and relaxing it with the learned potential PET-OMat"}, "ground_state": {"method": "r²SCAN", "program": "our DFT code", "energy_above_hull_meV_per_atom": 0, "magnetic_order": "none"}, "notes_on_the_results": {"notes": ["Charges from +1 to −1 were calculated, in a supercell of 80 atoms whose images lie 10.3 Å apart. There, at one mean-value k-point, away from Γ, VASP relaxed 38 defect structures with PBEsol, and then, with r²SCAN, the best at each charge that the defect held. A relaxation stops, often at its first step in the second functional, once it is predicted to gain under 4 meV more in the first or 8 meV in the second, and that gain is counted. One that runs out of steps may have up to 50 meV left. The size correction (after Kumagai and Oba) uses a static permittivity of 25 to 40 by axis. Each of three sites of Li had its own search through the charges. The numbers here are for the site Li4, on which the defect costs least in r²SCAN, to within 0.05 eV, at a charge of 0. Of the four sites that Li has, only three were calculated.", "Aligned by the mean electrostatic potential, HSE06's valence-band top lies 0.72 eV below r²SCAN's, and its conduction-band bottom 0.37 eV above r²SCAN's, whose gap is 3.95 eV with the supercell's settings. These values leave out spin–orbit coupling, which narrows the ground state's gap by 0.05 eV. Unless it is said below, a deep level stays put while those edges move, so its depth changes by that edge's shift.", "With r²SCAN, VASP also relaxed the states that are stable or nearly so in a larger supercell, of 160 atoms whose images lie 12.7 Å apart, and corrected them likewise. That changed their energies by 0.00 eV at +1, +0.07 eV at 0 with the electron trapped and +0.08 eV at 0 with the electron trapped in another way. The results include those changes, while the structures, the relaxation that follows a capture and any other state's energy are the first cell's. Counting from the valence-band top, the first cell alone gave (+1/0) at 4.42 eV. Not all of that is settled.", "It isn't known whether the defect can turn negative.", "At a charge of +1, it has 6 O at 2.02 to 2.13 Å, where Li had 6 O at 2.05 to 2.25 Å. At a charge of 0 the defect has the localised electron. 47% of its orbital is on one Nb, with 25% in all on two more Nb nearby. The first Nb's 6 bonds to O, of 1.91 to 2.12 Å, change by between −0.05 and +0.10 Å.", "The following capture's numbers are only for information, and aren't settled, since the energy of one of its two charges isn't. At a charge of 0 the defect can capture a hole from the valence-band top, which frees 4.51 eV. The atoms then move, by 1.5 amu^½ Å in mass-weighted distance, and give 0.57 eV to phonons, so the emission peaks at 3.94 eV. Of that relaxation, 0.29 eV is the correction for the cell's size, mostly for the ions' polarisation beyond it. The motion and its forces are only those within the cell. By the forces that set off that motion, the phonons' mean energy is 78 meV, and so the Huang–Rhys factor is 7.3. That makes the band 0.49 eV wide at half its height in the cold, and 0.52 eV at 300 K. The two states' parabolas cross 6.9 eV up, which is the classical barrier to capture without light. Any error in HSE06's gap passes into these energies.", "At a charge of −1 the extra electrons spread widely from each of the search's usual starting structures that settled in PBEsol, whose conduction band lies too low. So four distorted starting structures were relaxed again at a k-point where that band lies 0.21 eV higher. None gave a settled structure with those electrons localised in the gap. A DX centre isn't ruled out.", "The levels on the other sites are only for information, and are from r²SCAN's energies in the first supercell, counted from HSE06's valence-band top. On Li2 it costs 0.01 eV more in mid-gap, and has (+1/0) at 4.54 eV. On Li1 it costs 0.03 eV more in mid-gap, and has (+1/0) at 4.55 eV.", "At a charge of 0 the electron is loosely trapped. In our tests such ones came out up to 1.1 eV deeper than in HSE06, so that charge's energy and levels aren't settled.", "These numbers aren't settled, and are only for information. With the Fermi level at the valence-band top, the formation energy came out at 0.58 eV at a charge of 0. A localised carrier's energy is from an orbital of the distorted cell without it, and moves with its band edge from r²SCAN to HSE06. Counted from the valence-band top, the runs put the level (+1/0) at 4.51 eV.", "O₂ is taken as no richer than at 1000 K and 1 bar, and all else is at 0 K. With the Fermi level less than 3.93 eV above the valence-band top its energy is below zero, so it would form until it had pushed the Fermi level back.", "Only the nearest neighbours are listed, so longer bonds may be left out. An element's sites are numbered in the order in which the structure lists them. In such a compound of Nb and Ta, HSE06's gap may be too wide as well as too narrow, and the levels' depths err with it. The edges' error also passes into the formation energies of charged states, and of those with a shallow or localised carrier."]}, "run_times": {"this_property": ["Our DFT code, HSE06 single point with band energies (40 atoms, 3×3×3 k-mesh, bands at 6 k-points): 4.4 min on 16 vCPUs (AMD EPYC).", "Our DFT code, r²SCAN single point with band energies (40 atoms, 54 k-points, bands at 4 k-points): 17 s on 16 vCPUs (AMD EPYC).", "Our DFT code, r²SCAN DFPT Γ-point phonons, permittivity and Born charges with their ground state (40 atoms, 3×3×3 k-mesh, further k-points of its own for the field's response): 2.0 min on 16 vCPUs (AMD EPYC).", "pydefect, finite-size charge corrections, 59 runs: 1 to 3 s each on 4 vCPUs (AMD EPYC), summing to 2.1 min.", "Its runs, timed or not, include those on the perfect crystal, and any on an element, but not those behind its hull of competing phases."]}}